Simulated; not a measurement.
{"step": "MoOCl2* → MoCl2* + O*", "face": "Mo(110)", "about": "Part of a network of reactions for the thermal atomic layer deposition of Mo on itself. The slab was cut from the crystal at rev-vdW-DF2's lattice (a = 3.149 Å), and is 6.7 Å thick, with its lowest 50% of atoms held. In rev-vdW-DF2's tests of this slab with Cl, CO and an adatom, a finer k-mesh than the energies' moved an energy of adsorption by up to 0.03 eV (1.5%), a wider cell (where the site was the same) by 0.02 eV (0.8%), and more held layers by 0.02 eV (0.9%), where the percentages are of those energies' mean size. ", "method": "Plane-wave PAW DFT in our DFT code. rev-vdW-DF2 made the structures and vibrations, from starts that learned potentials proposed, and r²SCAN+rVV10, optB88-vdW and RPBE are single points on those structures. optB88-vdW is close kin to rev-vdW-DF2, so their agreement shows little, and RPBE has no dispersion, so it binds large fragments too weakly. A star marks what is adsorbed. Each fragment is alone in its cell on a clean face, where a film that grows is crowded and rough. Energies are electronic, with no zero-point energy unless they say so. The slab is Mo64, with its lowest 32 atoms held, in a cell of 1.12 nm² by 25 Å, with a dipole correction. Its k-mesh is 2×2 shifted for structures and 3×3 for energies, which are extrapolated from a Gaussian smearing of 0.2 eV. Each energy had a search for lower electronic states. rev-vdW-DF2's also tested for a magnet, and the other methods have spin only where it found one. Wavenumbers are with the slab held still, so by the reduced mass the stretch of a bond to one of its atoms is too low, by up to about half where that atom is much the lighter. Reactants and products are each at their lowest found, and apart, from runs that aren't among those timed here. Atoms count as bonded within 1.22 times the sum of their covalent radii plus 0.1 Å, and hollows of different stacking aren't told apart.", "search": "The learned potential PET-MAD began 18 scans and 40 guesses with the bonds half made, and refined the lowest, which it also tried at 24 other places. Another learned potential climbed from 32 copies of the lowest tops. DFT tried 3 of the lowest paths, and a lower one may exist. Moves between sites and conformers are taken to be faster than the step. One calculator jumped between all these structures, which is the likely cause of any warning on its trajectory's energy.", "known_errors": ["Against 15 barriers of small molecules on Ru, Rh, Ir and NiAl, derived from measurements (three are those of functionals that match molecular beams, one of them RPBE), the mean absolute error was 0.41 eV (46% of the mean size) in rev-vdW-DF2, 0.50 (55%) in r²SCAN+rVV10, 0.35 (39%) in optB88-vdW and 0.16 (18%) in RPBE. On average rev-vdW-DF2 put the 7 from the gas 0.56 eV (77%) too low, the 5 splittings on the surface 0.29 eV (31%) too low and the 3 recombinations 0.28 eV (22%) too high. In rev-vdW-DF2, 29 differences between them of over 0.2 eV (0.87 on average) were 58% off, and 86% had the right sign. So rev-vdW-DF2 missed our pass mark (0.2 eV and 25%, with differences under 50% off and 85% right in sign). RPBE met it. Trends between faces are barely tested. No measured case had a halogen, a precursor or a large ligand, or was on Mo or a silicide.", "In all 26 whole reactions that were checked against tabulated enthalpies (of metal halides, carbonyls and RuO₄), all four methods put the way from the gaseous precursor to the film too far uphill, by a mean 1.6 to 1.9 eV a molecule (47% to 57% of the mean size). Their spread doesn't show this error, and how it's shared among the steps is unknown.", "A random 162 steps were searched again on PET-MAD alone, about three times as hard and from another seed. In rev-vdW-DF2 its top was over 0.1 eV lower (about 14% of a typical barrier) in 24, and that much higher in 11. Only 10 of the lower ones were converged saddles that lead to the products, and those were at most 0.5 eV lower.", "As a test of the program alone, VASP made r²SCAN+rVV10 single points on the same structures for 1099 steps of smaller fragments without spin. Its barriers differed from our DFT code's by a mean 0.004 eV (0.6% of their mean size), and by at most 0.03."], "outcome": "The top is a saddle that was converged on DFT's forces, with a negative curvature along its mode. DFT relaxations from its two sides gave the structures before and after it. Those could stop at 0.05 eV/Å, so either may be a shelf and no true minimum.", "top_above_the_reactants_eV": {"rev-vdW-DF2": 0.19, "r²SCAN+rVV10": 0.15, "optB88-vdW": 0.19, "RPBE": 0.04, "range": "0.15 eV, 105% of their mean size (0.04 eV without RPBE)"}, "reaction_energy_eV": {"rev-vdW-DF2": -0.74, "r²SCAN+rVV10": -0.73, "optB88-vdW": -0.75, "RPBE": -0.85, "range": "0.12 eV, 16% of their mean size (0.02 eV without RPBE)", "signs": "agree"}, "rates": {"about": "By transition-state theory, at kT/h over the highest in free energy of the top and the two sides, with no tunnelling, diffusion or count of equivalent paths. Where two fragments meet, a constant is per site, and is to be multiplied by both coverages. The adsorbate's atoms vibrate harmonically on a rigid slab, with imaginary modes and those under 50 cm⁻¹ raised to that, which understates the entropy of what is loosely bound.", "°C": [200, 300, 400], "forward": {"rev-vdW-DF2_zero_point_change_to_the_top_eV": 0.0, "rev-vdW-DF2_prefactor_over_the_top_at_300_°C_per_s": "1.9e+12", "log10_rate_constant_per_s": {"rev-vdW-DF2": [10.3, 10.6, 10.9], "r²SCAN+rVV10": [10.7, 11.0, 11.2], "optB88-vdW": [10.3, 10.6, 10.9], "RPBE": [11.9, 11.9, 12.0], "range": [1.6, 1.3, 1.1], "range_without_RPBE": [0.4, 0.4, 0.3]}}, "backward": {"rev-vdW-DF2_zero_point_change_to_the_top_eV": -0.01, "rev-vdW-DF2_prefactor_over_the_top_at_300_°C_per_s": "3.8e+12", "log10_rate_constant_per_s": {"rev-vdW-DF2": [2.7, 4.5, 5.7], "r²SCAN+rVV10": [3.3, 4.9, 6.1], "optB88-vdW": [2.6, 4.4, 5.6], "RPBE": [3.2, 4.8, 6.0], "range": [0.7, 0.5, 0.5], "range_without_RPBE": [0.7, 0.5, 0.5]}}}, "in_rev-vdW-DF2": {"apart": {"MoOCl2*": "Mo to 4 Mo; Cl to 1 Mo (×2); O to 3 Mo", "MoCl2*": "Mo to 4 Mo; Cl to 1 Mo (×2)", "O*": "O to 3 Mo"}, "along_the_path": {"before": {"eV_against_the_top_on_the_structures_mesh": -0.01, "parting_Mo1–O4_Å": 2.31, "bonded": "Mo to 4 Mo; Cl to 2 Mo; O to 3 Mo"}, "top": {"eV_against_the_top_on_the_structures_mesh": 0.0, "parting_Mo1–O4_Å": 2.53, "bonded": "Mo to 3 Mo; Cl to 2 Mo; O to 3 Mo"}, "after": {"eV_against_the_top_on_the_structures_mesh": -0.19, "parting_Mo1–O4_Å": 3.29, "bonded": "Mo to 4 Mo; Cl to 3 Mo; O to 3 Mo"}}, "at_the_top": {"bonds_to_the_slab_Å": {"Mo1–Mo(s)": [2.42, 2.51, 2.79], "Cl3–Mo(s)": [2.56, 2.57], "O4–Mo(s)": [2.03, 2.1, 2.11]}, "own_bonds_Å": {"Mo1–Cl2": 2.31, "Mo1–Cl3": 2.41, "Mo1–O4": 2.53}, "bader_charge_e": -1.46, "bader_charges_e": {"Mo1": 0.76, "Cl2": -0.55, "Cl3": -0.58, "O4": -1.09}, "work_function_eV": {"clean": 4.84, "with_it": 5.4}, "d_band_centre_of_the_bonded_atoms_when_clean_eV": -0.21, "largest_move_of_a_slab_atom_Å": 0.15, "wavenumbers_cm-1": "10 44 68 129 153 181 202 264 301 364 374 459", "structure_Å": "Mo1 0.00 0.00 1.93; Cl2 0.82 0.29 4.07; Cl3 -2.39 -0.11 2.22; O4 2.42 -0.37 1.30; Mo(s) -1.63 -1.35 0.11; Mo(s) 1.03 -1.38 0.10; Mo(s) 0.09 1.40 -0.04; Mo(s) -2.70 1.29 0.10; Mo(s) 3.80 -1.37 0.06; Mo(s) 2.79 1.23 0.12"}}, "doubts": ["Some of these results are doubtful; see the notes after them."], "notes_on_the_results": {"doubts": ["On a rigid slab the saddle has no imaginary mode, so its lowest one is left out of the rates."]}, "run_times": ["a search for a fragment's poses with the learned potential PET-MAD (68 atoms): 163 s on 16 vCPUs (AMD EPYC).", "a search for a step's saddles with the learned potential PET-MAD (68 atoms): 662 s on 16 vCPUs (AMD EPYC).", "rev-vdW-DF2 search for a saddle and its ends in our DFT code, with the learned potential PET-MAD choosing the steps (68 atoms): 713 s on 16 vCPUs (AMD EPYC).", "rev-vdW-DF2 relaxation of a slab in our DFT code (64 atoms): 29 s on 16 vCPUs (AMD EPYC).", "rev-vdW-DF2 single point on a slab in our DFT code, with a search for lower electronic states, 3 runs (64 to 68 atoms): 20 to 387 s each on 16 vCPUs (AMD EPYC).", "r²SCAN+rVV10 single point on a slab in our DFT code, with a search for lower electronic states, 2 runs (64 to 68 atoms): 132 to 166 s each on 16 vCPUs (AMD EPYC).", "optB88-vdW single point on a slab in our DFT code, with a search for lower electronic states, 2 runs (64 to 68 atoms): 39 to 41 s each on 16 vCPUs (AMD EPYC).", "RPBE single point on a slab in our DFT code, with a search for lower electronic states, 2 runs (64 to 68 atoms): 37 to 45 s each on 16 vCPUs (AMD EPYC).", "searches for saddles and their ends with a learned potential, and not DFT (68 atoms): 22 s on one shared H100.", "rev-vdW-DF2 force constants of an adsorbate by finite differences in our DFT code (68 atoms): 268 s on 16 vCPUs (AMD EPYC)."]}